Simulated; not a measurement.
{"formula": "PbUBr6", "space_group": "C2/c", "property": "electric field gradients and quadrupole couplings", "method": {"name": "r²SCAN+rVV10", "program": "dft", "known_error": "In our tests on 74 crystals, none a known magnet or with a U, 83 quadrupole couplings lay typically 10% from the measured ones, but small ones can be far off, and in four salts with nearly degenerate d orbitals Fe's Mössbauer splittings were mostly 1.6 to 3 times too large."}, "notes": ["The gradients are for atoms at rest. Vzz is the tensor's principal value of largest size. A coupling is the size of eQVzz/h, for the isotope's tabulated quadrupole moment Q (Stone, IAEA, INDC(NDS)-0833, 2021). A site's number counts its element's sites in the structure's order.", "Spin–orbit coupling is left out, which can move the gradients at and beside Pb and U. In our tests it moved some heavy elements' by next to nothing, and Bi's in Bi₂Se₃ by over half.", "We haven't compared a gradient at Pb with measurement, so the known error doesn't cover it.", "The gradients are those of the magnetic state, whose order, uneven filling of the orbitals or slight distortion can give a site a gradient or an asymmetry that the structure's symmetry forbids. Where it makes a site's atoms differ, the largest is given. An NQR line leaves out the hyperfine field of that order, which would split it.", "The remaining notes are on the crystal's structure and ground state.", "A partly filled 5f shell has several states in r²SCAN, and a calculation can end in one that is up to 0.1 eV per atom above the lowest, with another gap and another ranking of the magnetic orders.", "The ground state's moments on uranium are the spins alone, without the orbital moments that spin–orbit coupling brings. The real moments on uranium, and their order, may be quite different, or they may vanish.", "r²SCAN puts the filled 5f levels of uranium too high and the empty ones too low, so the real gap may be much wider than r²SCAN's, as it was by 1.5 to 2 eV in our tests of three dioxides.", "The ground state's two gaps alone don't show whether spin–orbit coupling has inverted the bands.", "With spin–orbit coupling a gap in r²SCAN+rVV10 is usually too narrow, unless the bands are inverted, so it needn't be nearer the real one than the gap without.", "r²SCAN+rVV10 can choose the wrong magnetic order, or give one to a crystal that really has none."], "caution": "Some of these results are doubtful; see the notes after them.", "structure": {"cell": {"a": 7.457, "b": 12.655, "c": 12.734, "beta": 101.06}, "sites": [["Pb", "4e", 0, 0.078, 0.25], ["U", "4e", 0, 0.416, 0.25], ["Br", "8f", 0.1116, 0.2622, 0.1216], ["Br", "8f", 0.1127, 0.4257, 0.6264], ["Br", "8f", 0.1473, 0.0853, 0.6208]], "relaxed_in": "r²SCAN+rVV10", "starting_structure": "a guess, made by putting other elements into another crystal's structure, and relaxing or resizing it with learned potentials"}, "values": {"sites": {"Pb": {"Vzz_1e21_V_per_m2": 4.84, "asymmetry": 0.09}, "U": {"Vzz_1e21_V_per_m2": null}, "Br1": {"Vzz_1e21_V_per_m2": -10.2, "asymmetry": 0.45, "Vzz_axis": "at 90° to its shortest bond (to U)", "isotope": "79Br", "quadrupole_coupling_size_MHz": 75.8, "highest_NQR_line_MHz": 39.2}, "Br2": {"Vzz_1e21_V_per_m2": -12.8, "asymmetry": 0.46, "Vzz_axis": "at 89° to its shortest bond (to U)", "isotope": "79Br", "quadrupole_coupling_size_MHz": 95.3, "highest_NQR_line_MHz": 49.4}, "Br3": {"Vzz_1e21_V_per_m2": -12.7, "asymmetry": 0.49, "Vzz_axis": "at 89° to its shortest bond (to U)", "isotope": "79Br", "quadrupole_coupling_size_MHz": 94.5, "highest_NQR_line_MHz": 49.1}}}, "ground_state": {"method": "r²SCAN+rVV10", "program": "dft", "energy_above_hull_meV_per_atom": 20, "magnetic_order": "ferromagnetic", "kind_of_order_is_decided_in_this_method": false}, "notes_on_the_results": {"notes": ["In 10²¹ V/m², Vzz comes out as −6.23 (asymmetry 0.88) at U. That isn't given as a value, since the f shell may be partly filled, and this calculation can't be relied on for which of its orbitals are filled.", "By Löwdin's projections, Br1's p orbital along the axis of Vzz holds 1.83 electrons, and the two across it 1.72 each on average; Br2's p orbital along the axis of Vzz holds 1.85 electrons, and the two across it 1.71 each on average; Br3's p orbital along the axis of Vzz holds 1.86 electrons, and the two across it 1.72 each on average. These counts move charge from anions to cations, so they compare only between sites with like neighbours, and to about 0.03 electron. In our tests an imbalance of under 0.2 electron followed the gradient poorly.", "Where the asymmetry is near 1, Vzz's sign and axis say little.", "The remaining notes are on the crystal's structure and ground state.", "The magnetic order is undecided, since the lowest states are too close to rank with confidence.", "The magnetic order is in doubt, since the runs that ranked the orders may have filled the orbitals differently."]}, "run_times": {"this_property": ["r²SCAN+rVV10 single point with electric field gradients (16 atoms, 63 k-points, spin-polarised): 2.0 min on 16 vCPUs (Intel Xeon).", "r²SCAN+rVV10 single point (16 atoms, 63 k-points, spin-polarised): 2.4 min on 16 vCPUs (Intel Xeon).", "Together these used 70 vCPU-minutes."]}}